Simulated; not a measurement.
{"formula": "K2U2NpS6", "space_group": "C2/m", "property": "plasma frequency and Fermi velocity", "method": {"name": "r²SCAN+rVV10", "program": "The DFT code and BoltzTraP2 26.3.1", "known_error": "In our tests on 28 metals, its plasma frequencies missed the measured ones by 13% in the median and were mostly too high, most of all in the magnets Fe and FeSn, at 1.7 and 2.6 times the measured."}, "notes": ["BoltzTraP2 interpolated the bands from 504 irreducible k-points. The sums over the Fermi surface are at 300 K, without spin–orbit coupling. The plasma frequency is Drude's, unscreened. All electrons are taken to have one mean free path λ, which isn't calculated. Correlations that make electrons heavier are left out.", "In reality an actinide's 5f bands are much changed by spin–orbit coupling and by correlation, which are left out, so these figures are only a rough guide wherever those bands reach the Fermi level.", "These are the figures of the magnetic order that is given, and can change much with that order.", "The remaining notes are on the crystal's structure and ground state.", "A partly filled 5f shell has several states in r²SCAN, and a calculation can end in one that is up to 0.1 eV per atom above the lowest, with another gap and another ranking of the magnetic orders.", "The ground state's moments on uranium and neptunium are the spins alone, without the orbital moments that spin–orbit coupling brings. The real moments on uranium and neptunium, and their order, may be quite different, or they may vanish.", "r²SCAN puts the filled 5f levels of uranium and neptunium too high and the empty ones too low, which can close a gap, and then makes its magnetic order unreliable.", "r²SCAN+rVV10 can give a metal moments that are too large, or that the real one lacks, and can choose the wrong order."], "caution": "Some of these results are doubtful; see the notes after them.", "values": {"plasma_frequency_eV": 0.37, "rms_fermi_velocity_1e5_m_per_s": 1.14, "resistivity_times_mean_free_path_1e-16_ohm_m2": 502, "lowest_plasma_frequency_eV": 0.05, "highest_plasma_frequency_eV": 0.55, "resistivity_times_mean_free_path_along_best_axis_1e-16_ohm_m2": 252, "resistivity_times_mean_free_path_along_worst_axis_1e-16_ohm_m2": null, "spin_polarisation_of_current_percent": 100}, "structure": {"cell": {"a": 7.105, "b": 12.239, "c": 7.707, "beta": 107.79}, "sites": [["K", "4g", 0, 0.1665, 0], ["U", "4h", 0, 0.3348, 0.5], ["Np", "2c", 0, 0, 0.5], ["S", "4i", 0.2693, 0, 0.2997], ["S", "8j", 0.2313, 0.1706, 0.7003]], "relaxed_in": "r²SCAN+rVV10", "starting_structure": "a calculated one from the Alexandria database"}, "ground_state": {"method": "r²SCAN+rVV10", "program": "dft", "energy_above_hull_meV_per_atom": 25, "magnetic_order": "ferromagnetic"}, "notes_on_the_results": {"notes": ["The plasma frequency is 0.55 eV along b, 0.33 along a and 0.05 normal to the ab plane, with a root mean square of 0.37.", "The resistivity times λ is 252 × 10⁻¹⁶ Ω m² along b, 529 along a and 8400 normal to the ab plane, with a harmonic mean of 502. A product of over 999 isn't given as a value, since it is only rough, and the k-mesh's noise can make it far too low.", "The mean plasma frequency is 0.37 eV for the majority spin and 0.00 eV for the minority spin, which add in squares. In these sums the two spins have 0.12 and 0.00 states per eV and atom. With one relaxation time, the current's spin polarisation is 100%, in favour of the majority spin.", "A plasma frequency under 0.2 eV may be mostly the k-mesh's noise.", "In this method it has few carriers, whose number rests on a slight overlap of the bands, so these figures are only rough.", "The remaining notes are on the crystal's structure and ground state.", "The ground state's bands, in r²SCAN+rVV10, touch or overlap only slightly, and that functional can close a real gap.", "Spin–orbit coupling takes the ground state's density of states at the Fermi level from 0.15 to 0.22 per eV per atom."]}, "run_times": {"this_property": ["r²SCAN+rVV10 single point with band energies, 5 runs (11 atoms, 288 k-points, spin-polarised): from 5.1 min (bands at 191 k-points) to 21 min (bands at 77 k-points) on 16 vCPUs, summing to 74 min.", "BoltzTraP2, band interpolation and Boltzmann transport, 3 runs (11 atoms, 6 bands): from 2 s (77 irreducible k-points) to 5 s (504 irreducible k-points) on 4 vCPUs (Intel Xeon), summing to 9 s.", "Together these used 20 vCPU-hours."]}}